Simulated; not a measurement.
{"formula": "La2Pt3Sb", "space_group": "Fmmm", "property": "Bader charges", "method": {"name": "r²SCAN, with Bader's analysis of the density", "program": "our DFT code", "known_error": "In our tests on over 100 crystals, our DFT code's and VASP's mean charges of an element differed by 0.01 e in the median, and by about 0.3 e at most, in perchlorates, where our DFT code's match a calculation with all the electrons."}, "notes": ["A Bader charge is not an oxidation state: in a salt it's usually smaller, and in an alloy it also counts how the atoms share the space.", "Our own script averages the atoms' charges, and gives any maximum of the density on a bond between two like atoms of a non-metal or metalloid to those atoms.", "Electrons between the atoms, as in an electride, count as an atom's unless the density has a maximum there.", "The values leave out spin–orbit coupling."], "values": {"mean_charges_e": {"La": 1.71, "Pt": -1.02, "Sb": -0.36}, "mean_basin_volumes_Å3": {"La": 21.4, "Pt": 25.6, "Sb": 26.3}}, "structure": {"cell": {"a": 8.176, "b": 9.137, "c": 15.641}, "sites": [["La", "8f", 0.25, 0.25, 0.25], ["La", "8g", 0.2341, 0, 0], ["Pt", "8i", 0, 0, 0.1663], ["Pt", "16m", 0, 0.2484, 0.0833], ["Sb", "8i", 0, 0, 0.3352]], "relaxed_in": "r²SCAN", "starting_structure": "a calculated one from the Alexandria database"}, "ground_state": {"method": "r²SCAN", "program": "our DFT code", "energy_above_hull_meV_per_atom": 83, "magnetic_order": "none"}, "run_times": {"this_property": ["Our DFT code, r²SCAN single point with Bader charges (12 atoms, 288 k-points): 75 s on 4 vCPUs (Intel Xeon)."]}}